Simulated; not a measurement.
{"property": "capture of carriers at a defect's level", "host": "germanium", "formula": "Ge", "space_group": "Fd-3m", "defect": "a vacancy of Ge next to an interstitial Li", "symbol": "v_Ge–Li_i", "level": "(-1/-2)", "series": ["Capture at the levels of v_Ge–Li_i in germanium", "Capture at the (-1/-2) level of v_Ge in germanium, alone and with a neighbouring defect", "Capture at the (-1/-2) level of Li_i in germanium, alone and with a neighbouring defect"], "method": "Every value is calculated by DFT, and not measured, in our plane-wave PAW DFT code. Each is under its method's name: the screened hybrid HSE06; DD-r²SCAN, which is r²SCAN with a share of 1/ε∞ = 0.065 of unscreened exact exchange; the middle-range hybrid HISS; or plain r²SCAN, whose gap is too narrow. The cell has 216 sites, on the measured lattice (at 298 K, doi:10.1107/S0021889875010965), with a shifted 2×2×2 k-mesh and smooth cutoffs centred on 360 eV (HSE06 and HISS) and 390 eV (DD-r²SCAN and r²SCAN). The defect's runs and the band edges take large frozen cores for Ge. Each charge's start came from a search of many sites, shapes and spins in r²SCAN and HSE06, on an earlier build. HSE06 relaxed those starts. To find two states that a downhill path joins, one charge's structure is then given the other charge and relaxed. Each method relaxed both states at those spins, and followed each along the line through the minima, with closed shells kept unpolarised. Lower electronic states were searched for at both minima's structures, and not at the other points. The points take a looser SCF tolerance than the default, which moved a test's energy by under 0.2 meV. Where the carrier leaves its orbital on the defect, the difference of the two curves is extended as a straight line. Levels have Kumagai and Oba's correction (Phys. Rev. B 89, 195205), and count from that method's own band edges. Cross-sections follow Alkauskas, Yan and Van de Walle (Phys. Rev. B 90, 075202), on each method's anharmonic curves. All take HSE06's electron–phonon coupling with the bands within 26 meV of the edge, uncorrected for the cell's charge, and a point charge's Sommerfeld factor at HSE06's harmonic mean mass. That analysis is by our own code. There is no spin–orbit coupling, dispersion term, vibrational entropy or narrowing of the gap by vibrations.", "lab_check": {"result": "This kind missed most of the marks that were set before it was compared with measurements. Only its levels passed. The figures are HSE06's, mostly for Si, Ge and GaN, and no gate oxide or silicon nitride was checked.", "levels": "Passed in HSE06 and DD-r²SCAN, and missed in the other two. 55 of 57 were found, and missed by 0.13 eV on average (10% of the gap), and by up to 0.67. DD-r²SCAN's missed by 0.13, HISS's by 0.18 and r²SCAN's by 0.28. Differences within a host missed by 0.14 eV, which is 90% of their mean size, though those over 0.2 eV had the right sign in 93% of pairs. The only three in oxides (Ga₂O₃ and ZnO) were all about 0.4 eV too shallow (34 to 71% of their depth). HSE06's gaps of GaN and AlN are 8% too narrow, and the other hybrids' 5 to 16% too wide. Oxides' gaps may be further off.", "relaxation_energies": "Missed. 20 were too large by 0.17 eV on average (53% of the measured mean), as an offset and not a factor, and the other hybrids' were larger still. In GaN about 0.07 eV of that comes from how the measured ones are defined. Changes within a host were good to 28%, and those over 0.1 eV had the right sign in 96% of pairs. Ten phonon energies were 37% too low, largely as they leave out the ions beyond the cell.", "light": "Missed. All 16 energies were too low, by 0.45 eV on average (17%; DD-r²SCAN's missed by 12% and HISS's by 11%) and by up to 1.3 in ZnO, though changes over 0.2 eV within a host all had the right sign. Ten widths in GaN were within 11% on average, but their order was unreliable.", "cross_sections": "Missed badly. 30 of 44 got a value. The 16 that release under three times their relaxation energy were off by a median factor of 10, and by up to 10⁵. The other 14 were off by a median factor of about 6,000, and by up to 10¹⁰ or more, nearly all too low, as were all 7 at attractive centres.", "barriers": "Missed. The cross-sections' own had a value for only 11, which missed by 0.02 eV on average, or as much as their size. Of the 16 classical barriers on the curves, 8 were under 0.1 eV, and the rest were 0.12 to 2.3 eV. So a high barrier or a small cross-section here doesn't show that the real capture is slow."}, "known_error": "A random sample, of 69 levels of 25 defects, was repeated in HSE06 in a cell about twice as large, at one k-point. In gaps over 2 eV the levels moved by 0.3% of the gap on average, the relaxation energies by 1.5% of their mean and the barriers by 5% of theirs. In narrower gaps those were 1.3%, 7% and 27%, the last mostly in a few cases. Cross-sections typically moved under twofold, but at worst by over 10⁵ (in Ge). By the later, fuller set of those repeats, about one in nine distances between the minima, and one in seven Huang–Rhys factors, moved by 10% or more. Searching 26 crossings in all coordinates changed their barriers by about 20% of their mean, and lowered 5 by over 0.1 eV. In a small cell, VASP's HSE06 repeated 172 sums of the two relaxation energies to 0.3% of their mean in the wider gaps, and to 0.5% in the narrower. In one more it ended in another electronic state, and was 55% higher. A barrier that rests on an extended curve is rough. Searching 61 defects again, with three times the random moves, found a lower state at 7 of their 183 stable charges (4%).", "definitions": "Q is the mass-weighted distance along the straight line from the higher charge's minimum (x = 0) to the lower's (x = 1). A charge's relaxation energy is its energy at the other's structure above its own minimum. Its phonon energy is from the cell's curvature along Q about that minimum, and its Huang–Rhys factor counts the phonons in its relaxation. A barrier on the curves is the least classical energy at which the two states meet, with the carrier at its band's edge. Tunnelling or a crossing off the line can make a real activation energy far lower, and a repulsive centre's field adds to it. Marcus's is (released − λ)²/4λ, for the mean relaxation energy λ, where the two are within twofold. A capture is inverted if it releases more than the final charge's relaxation energy. Light's energies are vertical ones, between the level and that band's edge. They're given where they lie in the gap and both charges keep the carrier on the defect, and don't show that it glows. A width is at half height, for a Gaussian. It takes one vibration along the line for all those in the cell, and so is narrower than they would give wherever soft and stiff ones both take part. A cross-section is for direct capture by many phonons alone, into one final structure, and is the coefficient over √(3kT/m), with the density-of-states mass. It leaves out capture through excited or hydrogen-like states, other vibrations, Auger capture and light, so a real one can be far larger. The carrier is taken to be in its band, though many oxides trap holes by themselves. A host's atom between the sites, with an empty site beside it, has sometimes just swung aside by about 1 Å, with its bonds whole. A small v is a vacancy.", "notes_with_values_in_HSE06_unless_they_name_another_method": ["Some of these results are doubtful; see the notes after them."], "band_gap_eV": {"HSE06": 0.79, "DD-r²SCAN": 0.7, "HISS": 1.06, "r²SCAN": 0.45}, "level_above_valence_band_eV": {"HSE06": 0.28, "HISS": 0.46, "r²SCAN": 0.25}, "distance_between_the_minima_u½Å": {"HSE06": 1.32, "HISS": 3.39, "r²SCAN": 1.13}, "longest_move_of_an_atom_Å": {"HSE06": 0.07, "HISS": 0.31, "r²SCAN": 0.05}, "states": [{"charge": -1, "net_spin_μB": 2, "structure_in_HSE06": "One Li lies on a 4-fold site of Ge, with 4 Ge at 2.38 to 2.46 Å.", "relaxation_is_a_rough_one_from_an_extended_curve_in": "HISS", "relaxation_energy_eV": {"HSE06": 0.04, "HISS": 0.21, "r²SCAN": 0.03}, "phonon_energy_meV": {"HSE06": 14, "HISS": 12, "r²SCAN": 14}, "Huang_Rhys_factor": {"HSE06": 2.9, "HISS": 17.0, "r²SCAN": 2.2}}, {"charge": -2, "net_spin_μB": 1, "structure_in_HSE06": "One Li lies on a 4-fold site of Ge, with 4 Ge at 2.35 to 2.47 Å.", "relaxation_energy_eV": {"HSE06": 0.05, "HISS": 0.28, "r²SCAN": 0.03}, "phonon_energy_meV": {"HSE06": 16, "HISS": 15, "r²SCAN": 16}, "Huang_Rhys_factor": {"HSE06": 3.3, "HISS": 18.0, "r²SCAN": 2.1}}], "electron_capture": {"reaction": "v_Ge–Li_i(-1) + e⁻ → v_Ge–Li_i(-2)", "centre": "repulsive", "energy_released_eV": {"HSE06": 0.52, "HISS": 0.61, "r²SCAN": 0.2}, "barrier_rests_on_an_extended_curve_in": "HSE06, HISS and r²SCAN", "barrier_on_the_curves_eV": {"HSE06": 0.73, "HISS": 0.09, "r²SCAN": 0.17}, "Marcus's_barrier_eV": {"HSE06": 1.19, "HISS": 0.13, "r²SCAN": 0.22}, "emitted_light_eV": {"HSE06": 0.46, "HISS": 0.33, "r²SCAN": 0.17}, "its_width_at_0_K_eV": {"HSE06": 0.07, "HISS": 0.14}, "absorbed_light_that_frees_the_carrier_eV": {"HSE06": 0.56, "r²SCAN": 0.23}, "doubts_on_the_cross_section": "In HSE06 the capture releases over three times its relaxation energy, where one vibration gives far too little, and other routes usually take over. The coupling is that of one of several orbitals of nearly the same energy, so the carrier's own may differ.", "direct_multiphonon_cross_section_at_300_K_cm²": {"HSE06": "under 1e-24"}, "in_HSE06": {"coupling_eV_per_u½Å": 0.0022, "coupling_taken_at": "v_Ge–Li_i(-2)", "Sommerfeld_factor_at_300_K": 0.17}}, "hole_capture": {"reaction": "v_Ge–Li_i(-2) + h⁺ → v_Ge–Li_i(-1)", "centre": "attractive", "energy_released_eV": {"HSE06": 0.28, "HISS": 0.46, "r²SCAN": 0.25}, "barrier_rests_on_an_extended_curve_in": "HSE06, HISS and r²SCAN", "barrier_on_the_curves_eV": {"HSE06": 0.49, "HISS": "0.1 to 0.5, by where the extension begins", "r²SCAN": "0.5 to 1.4, by where the extension begins"}, "Marcus's_barrier_eV": {"HSE06": 0.28, "HISS": 0.04, "r²SCAN": 0.35}, "emitted_light_eV": {"HSE06": 0.24, "r²SCAN": 0.21}, "its_width_at_0_K_eV": {"HSE06": 0.05, "r²SCAN": 0.05}, "absorbed_light_that_frees_the_carrier_eV": {"HSE06": 0.33, "HISS": 0.73, "r²SCAN": 0.28}, "no_cross_section": "No usable electron–phonon coupling was obtained."}, "agreement_between_methods": {"the_level_lies": {"in the gap's lower half": "HSE06 and HISS", "in the gap's upper half": "r²SCAN"}, "the_electron's_capture_is": {"inverted": "HSE06, HISS and r²SCAN"}, "the_hole's_capture_is": {"inverted": "HSE06, HISS and r²SCAN"}, "range_of_λ_among_the_hybrids_as_percent_of_its_mean": 137}, "atoms_in_HSE06": {"orbital_that_takes_the_carrier": "By Löwdin's projections at x = 0.5 and one k-point, which can make like atoms differ, it has 16% on Ge3 (mostly p) and 12% on Ge2 (mostly p), and 26% on the half of the atoms that is furthest from the defect.", "bonds_and_near_distances_that_change_most_Å_from_-1_to_-2": ["Ge3–Li1 2.415 → 2.350", "Ge2–Li1 2.385 → 2.350", "Ge1–Li1 2.385 → 2.351", "Ge5–Ge8 2.451 → 2.435", "Ge6–Ge9 2.451 → 2.435", "Ge7–Ge3 2.440 → 2.454"], "columns": "atom | place at x = 0, in Å from the defect's middle | move to x = 1, in Å | moments at x = 0 and 1, in μB", "nearest_atoms": ["Li1 | 0.00 0.00 0.00 | -0.01 -0.01 -0.01 | 0.10 0.06", "Ge1 | -1.46 1.24 -1.43 | 0.04 0.00 0.01 | 0.09 0.02", "Ge2 | 1.24 -1.46 -1.42 | 0.00 0.04 0.01 | 0.10 0.02", "Ge3 | -1.46 -1.47 1.24 | 0.05 0.05 0.00 | 0.16 0.02", "Ge4 | 1.42 1.42 1.42 | -0.01 -0.01 0.00 | 0.39 0.39", "Ge5 | -2.92 -0.14 2.69 | -0.01 -0.03 0.01 | 0.03 0.00", "Ge6 | -0.14 -2.92 2.69 | -0.03 -0.01 0.01 | 0.03 0.00", "Ge7 | -2.91 -2.91 -0.08 | 0.02 0.02 0.03 | 0.03 0.01", "Ge8 | -4.35 -1.51 4.14 | -0.01 0.00 0.01 | 0.02 0.00", "Ge9 | -1.51 -4.35 4.14 | 0.00 -0.01 0.01 | 0.02 0.00"]}, "curves_in_HSE06": {"columns": "x | Q in u½Å | the cell's energy in eV above its own minimum, of v_Ge–Li_i(-1) | of v_Ge–Li_i(-2). Brackets mark a point that the curve leaves out, as one charge's electrons are changing their state there or before it, and a dash one that wasn't obtained.", "points": ["-8.48 | -11.20 | 2.628 | –", "-6.04 | -7.98 | 1.341 | –", "-4.12 | -5.44 | 0.633 | –", "-1.86 | -2.45 | 0.124 | (0.357)", "0.00 | 0.00 | 0.000 | 0.053", "0.25 | 0.33 | 0.002 | 0.030", "0.50 | 0.66 | 0.010 | 0.013", "0.75 | 0.99 | 0.022 | 0.003", "1.00 | 1.32 | 0.040 | 0.000", "2.62 | 3.46 | (0.262) | 0.143", "4.30 | 5.68 | (0.766) | 0.607", "5.97 | 7.89 | (1.580) | 1.406", "7.72 | 10.20 | – | 2.602"]}, "host_crystal": {"primitive_cell_Å": ["0.0000 2.8289 -2.8289", "-2.8285 -2.8288 0.0000", "0.0000 2.8289 2.8289"], "supercell_matrix": [[3, 6, 3], [3, 0, 3], [3, 0, -3]], "nearest_image_Å": 17, "means_over_directions_in_HSE06": {"optical_permittivity": 15.36, "static_permittivity": 15.4}, "masses_of_one_band_and_valley_in_HSE06": {"electron": {"density_of_states": 0.21, "harmonic_mean": 0.12}, "hole": {"density_of_states": 0.39, "harmonic_mean": 0.077}}}, "notes_on_the_results": {"notes_with_values_in_HSE06_unless_they_name_another_method": ["v_Ge–Li_i(-1) has parallel spins that are shared among several atoms, which a hybrid's single determinant may favour too much.", "In the search for starts v_Ge–Li_i(-1) had another spin within 0.1 eV, so its spin is undecided.", "In HSE06 v_Ge–Li_i(-1) has a partly filled level, so its values are less sure.", "In HSE06 part of the carrier's orbital lies far from the defect's middle, so its values may depend on the cell's size.", "In DD-r²SCAN a carrier spread over the cell on relaxing, so there are no values.", "In HISS and r²SCAN an atom ended over 0.25 Å from its start, so the values are for another structure than HSE06's.", "In HISS the range of the hole's barrier includes an extension from a point at which two orbitals seem to mix, which tends to be too high.", "In HISS the curves leave out one or more points at or between the minima, from where the energy or slope breaks from their trend, so barriers beyond that are less sure.", "In r²SCAN v_Ge–Li_i(-2) has a partly filled level, so its values are less sure.", "In r²SCAN the carrier changes its orbital on the defect between the minima. The curves keep to one orbital, so barriers beyond that change are less sure.", "In r²SCAN the carrier's orbital reaches across much of the cell, so its values may depend on the cell's size."]}, "run_times": ["HSE06 relaxation and search for lower electronic states in our DFT code, 3 runs (216 atoms): 47 to 59 s each on one H100.", "HSE06 in our DFT code: both charges' relaxations, the points of both curves, and the searches for lower electronic states (216 atoms): 445 s on one H100.", "HSE06 relaxation of the perfect supercell, and band edges in the primitive cell, in our DFT code (216 atoms): 15 s on one H100.", "HSE06 electron–phonon couplings with the band edges in our DFT code (216 atoms): 360 s on one H100.", "DD-r²SCAN in our DFT code: both charges' relaxations, the points of both curves, and the searches for lower electronic states (216 atoms): 659 s on one H100.", "DD-r²SCAN relaxation of the perfect supercell, and band edges in the primitive cell, in our DFT code (216 atoms): 21 s on one H200.", "HISS in our DFT code: both charges' relaxations, the points of both curves, and the searches for lower electronic states (216 atoms): 512 s on one H100.", "HISS relaxation of the perfect supercell, and band edges in the primitive cell, in our DFT code (216 atoms): 36 s on one H200.", "r²SCAN in our DFT code: both charges' relaxations, the points of both curves, and the searches for lower electronic states (216 atoms): 4,855 s on 32 vCPUs (AMD EPYC 9755).", "r²SCAN relaxation of the perfect supercell, and band edges in the primitive cell, in our DFT code (216 atoms): 46 s on 32 vCPUs (AMD EPYC)."]}